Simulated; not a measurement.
{"formula": "Pb(IO3)2", "space_group": "P2_1/c", "property": "relaxed structure and formation energy", "method": {"name": "r²SCAN", "program": "dft", "known_error": "On oxides and halides in our tests, it missed measured formation enthalpies by 0.07 eV per atom and volumes by 1% on average. Its competing phases and elements may have used any of our builds. Put on one zero, their energies agreed within 0.13 meV per atom in nine of ten, but about one magnetic run in fifty ended in another state."}, "notes": ["The values with spin–orbit coupling rest on a further run, with no atom moved. All the others leave it out. In our tests on four compounds of Pb, formation energies lay 0.12 eV per atom below measured enthalpies on average without the coupling, and 0.03 below with it.", "The hull is built from a list of measured and predicted phases of these elements, in the same method. Most of those were relaxed by a learned potential and then loosely by DFT, which in a few left the potential's cell as it was.", "Without spin–orbit coupling, which lowers free atoms of Tl, Pb, Bi and Po, the cohesive energy is too high.", "A label such as I1 counts that element's sites, in the structure's order.", "The formation energy is relative to fcc Pb, solid I₂ and O₂ molecules.", "The gap in r²SCAN is typically 20 to 30% too narrow, by our tests.", "With spin–orbit coupling a gap in r²SCAN is usually too narrow, so it needn't be nearer the real one than the gap without."], "caution": "Some of these results are doubtful; see the notes after them.", "values": {"formation_energy_eV_per_atom": -0.599, "energy_above_hull_meV_per_atom": 0, "cohesive_energy_eV_per_atom": 3.09, "band_gap_eV": 3.72, "gap_is_direct": false, "least_direct_gap_eV": 3.75, "density_g_per_cm3": 6.29, "volume_Å3_per_atom": 16.34, "magnetic_order": "none", "formation_energy_with_spin_orbit_eV_per_atom": -0.545, "band_gap_with_spin_orbit_eV": 3.51, "least_direct_gap_with_spin_orbit_eV": 3.55, "dimensions_of_bonding": 3, "is_polar": false, "nearest_neighbours_Å": {"I–O": 1.8, "Pb–O": 2.47}, "neighbours": {"Pb": "7 O at 2.47 to 2.77 Å [1 more O at 3.02 Å]", "I1 and I2": "3 O at 1.80 to 1.83 Å [IO₃ trigonal pyramid]", "O1, O3, O4, O5 and O6": "1 I at 1.80 to 1.83 Å and 1 Pb at 2.52 to 2.77 Å (I–O–Pb 113 to 137°)", "O2": "1 I at 1.82 Å and 2 Pb at 2.47 and 2.63 Å"}, "lowest_mixture_of_other_formulas": [{"formula": "I2O5", "space_group": "P2_1/c", "share_of_atoms": 0.56, "formation_energy_eV_per_atom": -0.221, "structure_is_from": "the Materials Project"}, {"formula": "Pb5I2O12", "space_group": "Pnma", "share_of_atoms": 0.422, "formation_energy_eV_per_atom": -0.879, "structure_is_by_analogy": true}, {"formula": "I2", "share_of_atoms": 0.018}], "energy_above_that_mixture_meV_per_atom": -104}, "measured": ["Measured on Pb(IO3)2 (phase not stated): density 6.5 g/cm³.", "Measured on Pb(IO3)2 (orthorhombic, Pbcn): density 6.5 g/cm³ (298 K).", "Measured on Pb(IO3)2 (phase not stated): formation enthalpy -505 kJ/mol (298.15 K).", "Measured on Pb(IO3)2 (phase not stated): formation enthalpy -118.4 kcal/mol, or -0.5705 eV/atom (298 K)."], "structure": {"cell": {"a": 6.947, "b": 13.269, "c": 7.148, "beta": 116.77}, "sites": [["Pb", "4e", 0.0281, 0.1299, 0.3396], ["I", "4e", 0.3337, 0.6178, 0.8784], ["I", "4e", 0.337, 0.116, 0.972], ["O", "4e", 0.0845, 0.1679, 0.9501], ["O", "4e", 0.1491, 0.5566, 0.9608], ["O", "4e", 0.2685, 0.5175, 0.4461], ["O", "4e", 0.2959, 0.7477, 0.9284], ["O", "4e", 0.3116, 0.1461, 0.7134], ["O", "4e", 0.4175, 0.0943, 0.3815]], "relaxed_in": "r²SCAN", "before_relaxation": {"source": "a calculated one from the Materials Cloud three-dimensional crystals database, as copied in the data set Massive Atomic Diversity", "space_group": "P2_1/c", "cell": {"a": 6.814, "b": 13.094, "c": 7.051, "beta": 116.08}, "sites": [["Pb", "4e", 0.0249, 0.1327, 0.3363], ["I", "4e", 0.3392, 0.61, 0.8679], ["I", "4e", 0.3584, 0.1151, 0.9818], ["O", "4e", 0.0871, 0.1678, 0.9499], ["O", "4e", 0.1336, 0.5555, 0.9529], ["O", "4e", 0.282, 0.5266, 0.4507], ["O", "4e", 0.3154, 0.7491, 0.9171], ["O", "4e", 0.3351, 0.1451, 0.7084], ["O", "4e", 0.4102, 0.0832, 0.3657]]}}, "notes_on_the_results": {"notes": ["DFT reaches this structure both by itself and after a learned potential has taken the relaxation's first steps. No distortion of lower symmetry was looked for, except any that an order of spins or orbitals brings, so the crystal may be unstable against one.", "Through its 7 O, Pb shares an edge with 1 Pb, and corners with 7 I. Through its 3 O, I1 shares corners with 4 Pb. Through its 3 O, I2 shares corners with 3 Pb.", "Another structure of this formula, one from the Materials Project in space group Pbcn, lies 5 meV per atom below the crystal, which counts as a tie, and its volume is about 3% smaller.", "No moments survive from a start with parallel spins.", "The band gap is indirect, from a point near k = (0.26, 0, 0.08) to a point near k = (0.33, 0.34, 0.11). At their nearest, the two edges' k-points lie 0.19 Å⁻¹ apart. The least direct gap lies at a point near k = (0.28, 0.17, 0.11). Here k is in the reciprocal axes of the conventional cell.", "Its band edges weren't searched for again with spin–orbit coupling, so its gap with that may be too wide."]}, "run_times": {"relaxation_and_ground_state": ["The learned potential PET-MAD, first guess at the structure, which DFT may not use (36 atoms): 13 s on 4 vCPUs (AMD EPYC).", "r²SCAN single point, 2 runs (36 atoms, 18 k-points, spin-polarised): 41 to 51 s each on 16 vCPUs (Intel Xeon).", "r²SCAN single point (36 atoms, 12 k-points): 15 s on 4 vCPUs (Intel Xeon).", "r²SCAN relaxation, 4 runs (36 atoms): from 18 s (12 k-points, 5 steps) to 43 s (18 k-points, 9 steps) on 16 vCPUs (Intel Xeon), summing to 1.9 min.", "r²SCAN single point with band energies, 3 runs (36 atoms, 18 k-points): from 29 s (bands at 45 k-points) to 39 s (bands at 57 k-points) on 16 vCPUs (Intel Xeon), summing to 99 s.", "r²SCAN+SOC single point with band energies (36 atoms, 12 k-points, bands at 15 k-points): 44 s on 16 vCPUs (Intel Xeon).", "Together these used 95 vCPU-minutes."]}}